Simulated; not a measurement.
{"series": "Capture at the levels of C_O–Ti_Hf in Hf₀.₅Zr₀.₅O₂ in hafnia's polar orthorhombic form, with Hf and Zr in alternate (001) planes", "what_changes": "the charge", "about": "These values are gathered from the members' own records, and the series may have further members that aren't given here. A pair of members is compared in the methods that have both. The methods disagree on it if two put it in opposite orders, each by more than any stated margin, and it's otherwise too close to tell if one is within that margin. Signs are counted likewise. A percentage is null where the mean size is within the margin. Agreement between methods doesn't show that they're right.", "quantities": [{"quantity": "the level above the valence band, in eV", "methods_and_checks": ["DFT, in supercells of 120 to 224 sites, with the screened hybrid HSE06, r²SCAN with 1/ε∞ of exact exchange (DD-r²SCAN), the middle-range hybrid HISS and plain r²SCAN. Each has its own band edges and its own curves, along the line between the two charges' minima. A small v is a vacancy. HSE06's levels passed their lab check, missing 55 measured ones, mostly in Si, Ge and GaN, by 0.13 eV on average (10% of the gap), while HISS's and r²SCAN's failed it. HSE06's differences within a host missed by 0.14 eV, nearly their own mean size, its only three in oxides were about 0.4 eV too shallow, and no gate oxide or silicon nitride was checked."], "members": [{"member": "(+3/+2)", "note": "It lies on site 2 of O's 4 kinds (2 Hf and 1 Zr at a mean 2.11 Å in the crystal). +3 is never the stable charge. Its own record has further notes. In C_O–Ti_Hf(+3), C has left its site. In C_O–Ti_Hf(+2), C has left its site.", "HSE06": 2.48, "DD-r²SCAN": 2.86, "HISS": 3.01, "r²SCAN": 1.74}, {"member": "(+2/+1)", "note": "It lies on site 2 of O's 4 kinds (2 Hf and 1 Zr at a mean 2.11 Å in the crystal). +1 is never the stable charge. Its own record has further notes. In C_O–Ti_Hf(+2), C has left its site.", "HSE06": 3.56, "DD-r²SCAN": 3.78, "HISS": 4.18, "r²SCAN": 2.59}, {"member": "(+1/0)", "note": "It lies on site 2 of O's 4 kinds (2 Hf and 1 Zr at a mean 2.11 Å in the crystal). +1 is never the stable charge. 0 is never the stable charge.", "HSE06": 3.22, "DD-r²SCAN": 3.65, "HISS": 3.9, "r²SCAN": 2.44}, {"member": "(-2/-3)", "note": "It lies on site 4 of O's 4 kinds (2 Hf and 2 Zr at a mean 2.19 Å in the crystal). Its own record has further notes.", "HSE06": 4.76, "DD-r²SCAN": 5.05, "HISS": 5.1, "r²SCAN": 4.2}], "agreement": {"margin": 0.03, "all methods": {"on_each_member's_sign": {"agree": 4, "disagree": 0}, "on_each_pair's_order": {"agree": 6, "disagree": 0}}, "DD-r²SCAN against HSE06": {"on_each_member's_sign": {"agree": 4, "disagree": 0}, "on_each_pair's_order": {"agree": 6, "disagree": 0}, "mean_absolute_difference_as_percent_of_the_mean_size": 9.4, "mean_absolute_difference_in_changes_between_members_as_percent_of_their_mean_size": 10.0}, "HISS against HSE06": {"on_each_member's_sign": {"agree": 4, "disagree": 0}, "on_each_pair's_order": {"agree": 6, "disagree": 0}, "mean_difference": 0.542, "mean_absolute_difference_as_percent_of_the_mean_size": 15.5, "mean_absolute_difference_in_changes_between_members_as_percent_of_their_mean_size": 15.5}, "r²SCAN against HSE06": {"on_each_member's_sign": {"agree": 4, "disagree": 0}, "on_each_pair's_order": {"agree": 6, "disagree": 0}, "mean_difference": -0.762, "mean_absolute_difference_as_percent_of_the_mean_size": 21.8, "mean_absolute_difference_in_changes_between_members_as_percent_of_their_mean_size": 17.7}}}, {"quantity": "the mean of the two charges' relaxation energies, in eV", "methods_and_checks": ["DFT, in supercells of 120 to 224 sites, with the screened hybrid HSE06, r²SCAN with 1/ε∞ of exact exchange (DD-r²SCAN), the middle-range hybrid HISS and plain r²SCAN. Each has its own band edges and its own curves, along the line between the two charges' minima. A small v is a vacancy. These missed their lab check: 20 in HSE06, mostly in GaN, were too large by 0.17 eV on average (53% of their mean), as an offset and not a factor, though changes within a host were good to 28%."], "members": [{"member": "(+3/+2)", "note": "It lies on site 2 of O's 4 kinds (2 Hf and 1 Zr at a mean 2.11 Å in the crystal). +3 is never the stable charge. Its own record has further notes. In C_O–Ti_Hf(+3), C has left its site. In C_O–Ti_Hf(+2), C has left its site.", "HSE06": 1.18, "DD-r²SCAN": 1.2, "HISS": 1.32, "r²SCAN": 1.07}, {"member": "(+2/+1)", "note": "It lies on site 2 of O's 4 kinds (2 Hf and 1 Zr at a mean 2.11 Å in the crystal). +1 is never the stable charge. Its own record has further notes. In C_O–Ti_Hf(+2), C has left its site.", "HSE06": 1.87, "DD-r²SCAN": 1.93, "HISS": 1.89, "r²SCAN": 1.76}, {"member": "(+1/0)", "note": "It lies on site 2 of O's 4 kinds (2 Hf and 1 Zr at a mean 2.11 Å in the crystal). +1 is never the stable charge. 0 is never the stable charge.", "HSE06": 1.14, "DD-r²SCAN": 1.17, "HISS": 1.21, "r²SCAN": 1.07}, {"member": "(-2/-3)", "note": "It lies on site 4 of O's 4 kinds (2 Hf and 2 Zr at a mean 2.19 Å in the crystal). Its own record has further notes. r²SCAN's rests on an extended curve.", "HSE06": 1.01, "DD-r²SCAN": 1.04, "HISS": 1.15, "r²SCAN": 0.78}], "agreement": {"margin": 0.03, "all methods": {"on_each_member's_sign": {"agree": 4, "disagree": 0}, "on_each_pair's_order": {"agree": 5, "disagree": 0}}, "DD-r²SCAN against HSE06": {"on_each_member's_sign": {"agree": 4, "disagree": 0}, "on_each_pair's_order": {"agree": 5, "disagree": 0}, "mean_difference": 0.035, "mean_absolute_difference_as_percent_of_the_mean_size": 2.7, "mean_absolute_difference_in_changes_between_members_as_percent_of_their_mean_size": 4.6}, "HISS against HSE06": {"on_each_member's_sign": {"agree": 4, "disagree": 0}, "on_each_pair's_order": {"agree": 6, "disagree": 0}, "mean_difference": 0.0925, "mean_absolute_difference_as_percent_of_the_mean_size": 7.1, "mean_absolute_difference_in_changes_between_members_as_percent_of_their_mean_size": 16.4}, "r²SCAN against HSE06": {"on_each_member's_sign": {"agree": 4, "disagree": 0}, "on_each_pair's_order": {"agree": 5, "disagree": 0}, "mean_absolute_difference_as_percent_of_the_mean_size": 10.0, "mean_absolute_difference_in_changes_between_members_as_percent_of_their_mean_size": 18.3}}}, {"quantity": "the classical barrier to capturing an electron, in eV, where the level is in the gap and the curves give one under 2.5", "methods_and_checks": ["DFT, in supercells of 120 to 224 sites, with the screened hybrid HSE06, r²SCAN with 1/ε∞ of exact exchange (DD-r²SCAN), the middle-range hybrid HISS and plain r²SCAN. Each has its own band edges and its own curves, along the line between the two charges' minima. A small v is a vacancy. These missed their lab check: half of 16 in HSE06 were 0.12 to 2.3 eV where the measured activation energy is under 0.09, so a high one doesn't show that the real capture is slow."], "members": [{"member": "(+3/+2)", "note": "It lies on site 2 of O's 4 kinds (2 Hf and 1 Zr at a mean 2.11 Å in the crystal). +3 is never the stable charge. Its own record has further notes. In C_O–Ti_Hf(+3), C has left its site. In C_O–Ti_Hf(+2), C has left its site."}, {"member": "(+2/+1)", "note": "It lies on site 2 of O's 4 kinds (2 Hf and 1 Zr at a mean 2.11 Å in the crystal). +1 is never the stable charge. Its own record has further notes. In C_O–Ti_Hf(+2), C has left its site. DD-r²SCAN's and HISS's rest on an extended curve. In HSE06 and r²SCAN the carrier moves to other atoms on the way to the conduction band, and the curves follow it.", "DD-r²SCAN": 0.03, "HISS": 0.04, "r²SCAN": 0.03}, {"member": "(+1/0)", "note": "It lies on site 2 of O's 4 kinds (2 Hf and 1 Zr at a mean 2.11 Å in the crystal). +1 is never the stable charge. 0 is never the stable charge."}, {"member": "(-2/-3)", "note": "It lies on site 4 of O's 4 kinds (2 Hf and 2 Zr at a mean 2.19 Å in the crystal). Its own record has further notes. DD-r²SCAN's rests on an extended curve.", "HSE06": 0.01, "DD-r²SCAN": 0.01, "HISS": 0.01, "r²SCAN": 0.09}]}, {"quantity": "the classical barrier to capturing a hole, in eV, where the level is in the gap and the curves give one under 2.5", "methods_and_checks": ["DFT, in supercells of 120 to 224 sites, with the screened hybrid HSE06, r²SCAN with 1/ε∞ of exact exchange (DD-r²SCAN), the middle-range hybrid HISS and plain r²SCAN. Each has its own band edges and its own curves, along the line between the two charges' minima. A small v is a vacancy. These missed their lab check: half of 16 in HSE06 were 0.12 to 2.3 eV where the measured activation energy is under 0.09, so a high one doesn't show that the real capture is slow."], "members": [{"member": "(+3/+2)", "note": "It lies on site 2 of O's 4 kinds (2 Hf and 1 Zr at a mean 2.11 Å in the crystal). +3 is never the stable charge. Its own record has further notes. In C_O–Ti_Hf(+3), C has left its site. In C_O–Ti_Hf(+2), C has left its site."}, {"member": "(+2/+1)", "note": "It lies on site 2 of O's 4 kinds (2 Hf and 1 Zr at a mean 2.11 Å in the crystal). +1 is never the stable charge. Its own record has further notes. In C_O–Ti_Hf(+2), C has left its site."}, {"member": "(+1/0)", "note": "It lies on site 2 of O's 4 kinds (2 Hf and 1 Zr at a mean 2.11 Å in the crystal). +1 is never the stable charge. 0 is never the stable charge."}, {"member": "(-2/-3)", "note": "It lies on site 4 of O's 4 kinds (2 Hf and 2 Zr at a mean 2.19 Å in the crystal). Its own record has further notes. HSE06's is over 2.5."}]}]}